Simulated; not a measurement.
{"formula": "Cu2CrS4", "space_group": "I-42m", "property": "relaxed structure and formation energy", "method": {"name": "r²SCAN+rVV10", "program": "dft", "known_error": "On layered crystals in our tests, it missed measured formation enthalpies by 0.08 eV per atom and volumes by 1.9% on average. Its competing phases and elements may have used any of our builds. Put on one zero, their energies agreed within 0.13 meV per atom in nine of ten, but about one magnetic run in fifty ended in another state."}, "notes": ["A learned potential took the relaxation's first steps, and DFT finished it. No distortion of lower symmetry was looked for, except any that an order of spins or orbitals brings, so the crystal may be unstable against one.", "The hull is built from a list of measured and predicted phases of these elements, in the same method. Most of those were relaxed by a learned potential and then loosely by DFT, which in a few left the potential's cell as it was.", "In our tests the cohesive energies of 22 transition metals missed by 0.4 eV per atom on average, and a compound carries its elements' errors in proportion.", "The formation energy is relative to fcc Cu, antiferromagnetic bcc Cr and orthorhombic S₈.", "r²SCAN+rVV10 puts Cu's and Ag's filled d levels too high, so such a compound's gap is typically 0.6 to 1.1 eV too narrow, and can close."], "caution": "Some of these results are doubtful; see the notes after them.", "structure": {"cell": {"a": 5.217, "c": 9.947}, "sites": [["Cu", "4c", 0, 0.5, 0], ["Cr", "2a", 0, 0, 0], ["S", "8i", 0.2299, 0.2299, 0.1286]], "relaxed_in": "r²SCAN+rVV10", "before_relaxation": {"source": "a guess, made by putting other elements into another crystal's structure, and relaxing or resizing it with learned potentials", "space_group": "I-42m", "cell": {"a": 5.289, "c": 10.254}, "sites": [["Cu", "4c", 0, 0.5, 0], ["Cr", "2a", 0, 0, 0], ["S", "8i", 0.2264, 0.2264, 0.1237]]}}, "values": {"formation_energy_eV_per_atom": -0.434, "energy_above_hull_meV_per_atom": 146, "cohesive_energy_eV_per_atom": 3.91, "band_gap_eV": 0.39, "gap_is_direct": false, "least_direct_gap_eV": 0.73, "density_g_per_cm3": 3.77, "volume_Å3_per_atom": 19.34, "magnetic_order": "none", "dimensions_of_bonding": 2, "is_polar": false, "nearest_neighbours_Å": {"Cr–S": 2.12, "Cu–S": 2.25}, "neighbours": {"Cu": "4 S at 2.25 Å and 2 Cr at 2.61 Å [CuS₄ tetrahedron, angles 102 to 116°]", "Cr": "4 S at 2.12 Å and 4 Cu at 2.61 Å [CrS₄ tetrahedron]", "S": "1 Cr at 2.12 Å and 2 Cu at 2.25 Å"}, "shortest_distances_of_other_pairs_Å": {"Cu–Cu": 3.69}, "lowest_mixture_of_other_formulas": [{"formula": "CuCr2S4", "space_group": "Fd-3m", "share_of_atoms": 0.5, "formation_energy_eV_per_atom": -0.902, "structure_is_from": "the Materials Project"}, {"formula": "CuS", "space_group": "R-3m", "share_of_atoms": 0.286, "formation_energy_eV_per_atom": -0.291, "structure_is_from": "our own calculations"}, {"formula": "CuS2", "space_group": "Pnnm", "share_of_atoms": 0.214, "formation_energy_eV_per_atom": -0.214, "structure_is_from": "the Materials Project"}], "energy_above_that_mixture_meV_per_atom": 146}, "notes_on_the_results": {"notes": ["With a gap as narrow as this crystal's, r²SCAN+rVV10 can put the wrong valley lowest, as it does in Ge.", "Through its 4 S, Cu shares edges with 2 Cr, and corners with 4 Cu (Cu–S–Cu 110°). Through its 4 S, Cr shares edges with 4 Cu.", "The strongest bonds, judged by their lengths, form layers, and the shortest contact between those is S–S at 3.56 Å.", "The CuS in the mixture lies 8 meV per atom below a measured form, which is in space group P6_3/mmc (COD 9009723).", "Another structure of this formula, one built by analogy with a form of Cu₂WS₄, in space group P-42m, lies 7 meV per atom above the crystal.", "The relaxed crystal is itself among the listed phases, one built by analogy with a form of Cu₂WS₄.", "No lower state came from starting with parallel or opposed spins.", "The band gap is indirect, from the zone-boundary point k = (0.5, 0.5, 0) to the zone-boundary point k = (0, 0, 1). The least direct gap lies at the zone-boundary point k = (0.5, 0.5, 0). Here k is in the reciprocal axes of the conventional cell."]}, "run_times": {"relaxation_and_ground_state": ["The learned potential PET-OMat, first guess at the structure, which DFT may not use (7 atoms): 23 s on 4 vCPUs (AMD EPYC).", "r²SCAN+rVV10 single point, 8 runs: from 7 s (7 atoms, 5×5×5 k-mesh, light settings) to 39 s (14 atoms, 100 k-points, spin-polarised, light settings) on 4 vCPUs (AMD EPYC), summing to 2.1 min.", "r²SCAN+rVV10 single point (14 atoms, 128 k-points, spin-polarised, light settings): 16 s on 16 vCPUs (AMD EPYC).", "r²SCAN+rVV10 relaxation (7 atoms, 128 k-points, 7 steps): 19 s on 4 vCPUs (AMD EPYC).", "r²SCAN+rVV10 relaxation (7 atoms, 288 k-points, 2 steps): 9 s on 16 vCPUs (AMD EPYC).", "r²SCAN+rVV10 single point with band energies, 2 runs (7 atoms, 200 k-points): 10 s (bands at 8 k-points) and 19 s (bands at 90 k-points) on 4 vCPUs (AMD EPYC).", "Together these used 20 vCPU-minutes."]}}